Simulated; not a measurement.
{"formula": "VNICl3", "space_group": "P-1", "property": "lattice thermal conductivity", "of": {"temperature_K": 600}, "method": {"name": "the phonons' Boltzmann equation with three-phonon, four-phonon and isotope scattering, and wave-like tunnelling between branches, on forces from r²SCAN+U+rVV10", "program": "The DFT code, phono3py 4.13 and FourPhonon 1.3, with our own scripts for the force constants", "known_error": "Our test against measurement left out runs that failed such a check."}, "notes": ["An element's sites are numbered in the order in which the structure lists them.", "Wavevectors q are in the reciprocal axes of the conventional cell.", "The values leave out spin–orbit coupling.", "The remaining notes are on the crystal's structure and ground state.", "In our tests on five chlorides and bromides, the gap in r²SCAN with a U was up to 1.5 eV too narrow."], "caution": "Some of these results are doubtful; see the notes after them.", "structure": {"cell": {"a": 5.899, "b": 7.602, "c": 8.253, "alpha": 61.32, "beta": 86.58, "gamma": 73.02}, "sites": [["V", "2i", 0.2421, 0.0322, 0.3502], ["N", "2i", 0.1937, 0.9155, 0.2416], ["I", "2i", 0.2071, 0.6922, 0.1813], ["Cl", "2i", 0.1521, 0.7695, 0.6412], ["Cl", "2i", 0.2829, 0.3297, 0.1091], ["Cl", "2i", 0.3629, 0.1565, 0.5751]], "relaxed_in": "r²SCAN+U+rVV10 (U = 1 eV on V)", "starting_structure": "a measured one from the Crystallography Open Database"}, "values": {"conductivity_W_per_m_K": null}, "ground_state": {"method": "r²SCAN+U+rVV10", "program": "dft", "energy_above_hull_meV_per_atom": 368, "magnetic_order": "none"}, "notes_on_the_results": {"notes": ["The conductivity isn't settled, since much of the heat would pass by tunnelling between modes, which this method overestimates in a crystal of weakly bound layers, chains or molecules.", "The solution itself came to 0.66 W/(m K), as a mean over directions. That and the figures below may be far off, and count as no values. The force constants were fitted to the forces in 142 randomly displaced supercells, with Born charges found by perturbation theory with r²SCAN+U.", "By direction, the solution came to 0.77 W/(m K) along a, 0.88 along b and 0.48 along c, and its principal values are 0.37, 0.74 and 0.89. The lowest lies 1° from the normal to a and b. The lowest isn't settled, since much of it is tunnelling between modes, which this method overestimates across weakly bound layers or chains. The middle principal value, 0.74, may be too high, since 24% of it is tunnelling between modes, which this method overestimates across weakly bound chains or molecules.", "The heat capacity is 1.53 MJ/(m³ K). In displacements as large as classical thermal motion's, the cubic forces are 23% of the harmonic ones. The strongest bonds set that figure, which says little of a loosely held atom. Over all the modes, most of which carry little heat, the phonons' widths are on average 5.7% of their frequencies. Four-phonon collisions make 19% of the scattering of those that carry the heat.", "Half of the heat is carried by phonons below 31 cm⁻¹, and nine tenths below 95, in a spectrum that reaches 1059 and whose widest gap runs from 441 to 1047. Half is carried by free paths of over 6.2 nm, in modes that hold 1.5% of the heat capacity. Half is carried by phonons that are faster than 1.7 km/s, and half by those that live longer than 3.7 ps. These medians follow whichever modes still carry the heat, so more scattering can raise them.", "By frequency, in steps of 20 cm⁻¹ from zero, the shares of the heat are 23, 42, 15, 9, 1, 2, 1 and 2%, with 4% above 160. By branch, counted from the lowest at each wavevector, the first 6 carry 24, 26, 22, 3, 4 and 4%, and the other 30 together 17%.", "These are the 8 modes with the largest shares of the heat on this mesh of 693 wavevectors, each with its number of equivalent wavevectors, its frequency, speed and lifetime, and their joint share: branch 3 at q = (1/11, 0, 0), ×2, 17 cm⁻¹, 3.1 km/s, 21 ps, 2.6%; branch 1 at q = (1/11, 0, 0), ×2, 8 cm⁻¹, 1.9 km/s, 31 ps, 1.5%; branch 3 at q = (1/11, 1/9, −2/63), ×2, 22 cm⁻¹, 3.1 km/s, 11 ps, 1.5%; branch 3 at q = (0, 1/9, 1/9), ×2, 20 cm⁻¹, 3.6 km/s, 8.1 ps, 1.4%; branch 3 at q = (0, 1/9, −2/63), ×2, 21 cm⁻¹, 3.3 km/s, 8.1 ps, 1.3%; branch 2 at q = (0, 0, 1/7), ×2, 13 cm⁻¹, 2.3 km/s, 15 ps, 1.2%; branch 2 at q = (0, 1/9, 1/9), ×2, 9 cm⁻¹, 2.3 km/s, 15 ps, 1.1%; branch 3 at q = (1/11, 1/9, 1/9), ×2, 22 cm⁻¹, 3.3 km/s, 7.2 ps, 1.0%. The modes nearest Γ also stand for the longer waves that the mesh misses, so their shares, and those of the lowest frequencies, depend on the mesh. The four-phonon rates are sampled at random, so the lifetime and share of a mode that is scattered mostly that way can be far off.", "It would be 20% higher without four-phonon scattering, the same with one isotope of each element, and 1% lower by relaxation times, which treat every collision as resisting the flow. Tunnelling between modes gives 26% of it, or 0.17 W/(m K), which is left out of the shares of the heat above. Our own correction for the longest sound waves, which phono3py's mesh samples poorly, gives 8% of the conductivity. In grains of 100 nm, whose walls scatter every phonon, it is 0.61 W/(m K), or 92% as much. That includes 0.17 W/(m K) of tunnelling, which was calculated again with the walls' scattering added to the modes' widths. Of the heat in those grains, tunnelling aside, half is carried below 33 cm⁻¹ and nine tenths below 104, and the lowest three branches carry 69%. Tunnelling isn't calculated again for the mean values without four-phonon scattering and with one isotope of each element, but is held at 0.17 W/(m K).", "By the fitted force constants, the lowest optical mode at Γ is 47 cm⁻¹, with 72% of its kinetic energy on I and 15% on Cl (11% on Cl2); and the lowest mode of the waves that double the cell, at q = (0, 0, 1/2), is 20 cm⁻¹, moving the atoms mostly along b, with 43% of its kinetic energy on I, 36% on Cl (12% on Cl3 and 12% on Cl1) and 17% on V. Under 40 cm⁻¹ the fit can be off by tens of cm⁻¹, and can hide a weak instability. A mode can be low because its atoms are heavy, so these shares needn't show which atom is held most loosely.", "At 600 K its phonons are strongly damped. Heat then also shifts their frequencies, which is left out, and can change the value by a third or more.", "A separate calculation of its harmonic spectrum, by frozen waves, found no imaginary mode at its own wavevectors."]}, "run_times": {"this_property": ["Drawing of randomly displaced supercells: 1 s on 4 vCPUs (Intel Xeon).", "r²SCAN+U+rVV10 single point, 146 runs: from 7 s (36 atoms, 6 k-points) to 59 s (60 atoms, 2×2×2 k-mesh) on 16 vCPUs (Intel Xeon), summing to 44 min.", "r²SCAN+U DFPT permittivity and Born charges with their ground state (12 atoms, 60 k-points, further k-points of its own for the field's response): 38 s on 16 vCPUs (Intel Xeon).", "phono3py and FourPhonon, phonon Boltzmann transport with three-phonon scattering and randomly sampled four-phonon processes, after a fit of force constants to given forces (12 atoms, 693 three-phonon q-points): 6.6 min on 16 vCPUs (AMD EPYC).", "Together these used 14 vCPU-hours."]}}